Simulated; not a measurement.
{"formula": "Y5RhIn2", "space_group": "Pbam", "property": "relaxed structure and formation energy", "method": {"name": "r²SCAN", "program": "dft", "known_error": "On alloys and other crystals with few anions or none in our tests, it missed measured formation enthalpies by 0.05 eV per atom and volumes by 1.5% on average. Its competing phases and elements may have used any of our builds. Put on one zero, their energies agreed within 0.13 meV per atom in nine of ten, but about one magnetic run in fifty ended in another state."}, "notes": ["A learned potential took the relaxation's first steps, and DFT finished it. No distortion of lower symmetry was looked for, except any that an order of spins or orbitals brings, so the crystal may be unstable against one.", "The hull is built from a list of measured and predicted phases of these elements, in the same method. Most of those were relaxed by a learned potential and then loosely by DFT, which in a few left the potential's cell as it was.", "In our tests the cohesive energies of 22 transition metals missed by 0.4 eV per atom on average, and a compound carries its elements' errors in proportion.", "The states at the Fermi level are averaged over about 0.1 eV.", "A label such as Y1 counts that element's sites, in the structure's order.", "The formation energy is relative to hcp Y (ferromagnetic in r²SCAN, unlike the real metal; the moments lower that metal by about 40 meV per Y atom), fcc Rh and tetragonal In.", "Our list of phases has no other structure of this formula, so none was compared."], "structure": {"cell": {"a": 7.413, "b": 12.349, "c": 4.762}, "sites": [["Y", "2a", 0, 0, 0], ["Y", "4g", 0.1298, 0.2937, 0], ["Y", "4h", 0.183, 0.5779, 0.5], ["Rh", "2c", 0, 0.5, 0], ["In", "4h", 0.0889, 0.8349, 0.5]], "relaxed_in": "r²SCAN", "before_relaxation": {"source": "a calculated one from the Alexandria database", "space_group": "Pbam", "cell": {"a": 7.264, "b": 12.437, "c": 4.827}, "sites": [["Y", "2a", 0, 0, 0], ["Y", "4g", 0.1273, 0.2899, 0], ["Y", "4h", 0.179, 0.5816, 0.5], ["Rh", "2c", 0, 0.5, 0], ["In", "4h", 0.0953, 0.8377, 0.5]]}}, "values": {"formation_energy_eV_per_atom": -0.594, "energy_above_hull_meV_per_atom": 36, "cohesive_energy_eV_per_atom": 4.45, "band_gap_eV": 0.0, "states_at_fermi_level_per_eV_per_atom": 0.67, "unenhanced_sommerfeld_coefficient_mJ_per_K2_per_mol_of_atoms": 1.57, "density_g_per_cm3": 5.92, "volume_Å3_per_atom": 27.25, "magnetic_order": "none", "dimensions_of_bonding": 3, "is_polar": false, "nearest_neighbours_Å": {"Y–Rh": 2.72, "Y–In": 3.2}, "neighbours": {"Y1": "4 In at 3.20 Å, 8 Y (4 at 3.48, 2 at 3.74 and 2 at 3.75 Å) and 2 Rh at 3.71 Å", "Y2": "1 Rh at 2.72 Å, 4 In (2 at 3.21 and 2 at 3.29 Å) and 8 Y at 3.68 to 3.86 Å", "Y3": "2 Rh at 2.90 Å (110° apart), 3 In (1 at 3.20, 1 at 3.25 and 1 at 3.44 Å) and 5 Y (1 at 3.33, 2 at 3.48 and 2 at 3.68 Å)", "Rh": "8 Y (2 at 2.72, 4 at 2.90 and 2 at 3.71 Å)", "In": "9 Y at 3.20 to 3.44 Å"}, "lowest_mixture_of_other_formulas": [{"formula": "Y8RhIn3", "space_group": "P6_3mc", "share_of_atoms": 0.375, "formation_energy_eV_per_atom": -0.57, "structure_is_by_analogy": true}, {"formula": "Y21Rh10In4", "space_group": "I4/mcm", "share_of_atoms": 0.328, "formation_energy_eV_per_atom": -0.734, "structure_is_by_analogy": true}, {"formula": "Y3In2", "space_group": "I4/mcm", "share_of_atoms": 0.297, "formation_energy_eV_per_atom": -0.592, "structure_is_by_analogy": true}], "energy_above_that_mixture_meV_per_atom": 36}, "notes_on_the_results": {"notes": ["No lower state came from starting with parallel or opposed spins."]}, "run_times": {"relaxation_and_ground_state": ["The learned potential PET-MAD, first guess at the structure, which DFT may not use (16 atoms): 18 s on 4 vCPUs (AMD EPYC).", "r²SCAN single point, 2 runs (16 atoms): 31 s (80 k-points, light settings) and 66 s (24 k-points, spin-polarised) on 4 vCPUs (Intel Xeon).", "r²SCAN single point, 10 runs: from 12 s (16 atoms, 80 k-points, spin-polarised, light settings) to 52 s (32 atoms, 40 k-points, spin-polarised, light settings) on 16 vCPUs, summing to 4.3 min.", "r²SCAN relaxation (16 atoms, 108 k-points, 5 steps): 21 s on 16 vCPUs (Intel Xeon).", "r²SCAN single point with band energies (16 atoms, 96 k-points, bands at 127 k-points): 19 s on 16 vCPUs (AMD EPYC).", "Together these used 87 vCPU-minutes."]}}